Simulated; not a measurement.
{"formula": "Ag3HfTe4", "space_group": "P-43m", "property": "relaxed structure and formation energy", "method": {"name": "r²SCAN+rVV10", "program": "dft"}, "notes": ["A learned potential took the relaxation's first steps, and DFT finished it. No distortion of lower symmetry was looked for, except any that an order of spins or orbitals brings, so the crystal may be unstable against one.", "The values with spin–orbit coupling rest on a further run, with no atom moved. All the others leave it out.", "The hull is built from a list of measured and predicted phases of these elements, in the same method. Most of those were relaxed by a learned potential and then loosely by DFT, which in a few left the potential's cell as it was.", "In our tests the cohesive energies of 22 transition metals missed by 0.4 eV per atom on average, and a compound carries its elements' errors in proportion.", "The states at the Fermi level are averaged over about 0.1 eV.", "The formation energy is relative to fcc Ag, hcp Hf and trigonal Te.", "Our list of phases has no other structure of this formula, so none was compared."], "values": {"formation_energy_eV_per_atom": -0.322, "energy_above_hull_meV_per_atom": 93, "cohesive_energy_eV_per_atom": 3.6, "band_gap_eV": 0.0, "states_at_fermi_level_per_eV_per_atom": 0.96, "unenhanced_sommerfeld_coefficient_mJ_per_K2_per_mol_of_atoms": 2.27, "density_g_per_cm3": 6.65, "volume_Å3_per_atom": 31.6, "magnetic_order": "none", "formation_energy_with_spin_orbit_eV_per_atom": -0.325, "band_gap_with_spin_orbit_eV": 0.0, "states_at_fermi_level_with_spin_orbit_per_eV_per_atom": 0.83, "dimensions_of_bonding": 3, "is_polar": false, "nearest_neighbours_Å": {"Ag–Te": 2.76, "Hf–Te": 2.79}, "neighbours": {"Ag": "4 Te at 2.76 Å and 2 Hf at 3.16 Å [AgTe₄ tetrahedron]", "Hf": "4 Te at 2.79 Å and 6 Ag at 3.16 Å [HfTe₄ tetrahedron]", "Te": "3 Ag at 2.76 Å and 1 Hf at 2.79 Å"}, "lowest_mixture_of_other_formulas": [{"formula": "Ag2Te", "space_group": "P2_1/c", "share_of_atoms": 0.562, "formation_energy_eV_per_atom": -0.081, "structure_is_from": "the Materials Project"}, {"formula": "HfTe2", "space_group": "P-3m1", "share_of_atoms": 0.312, "formation_energy_eV_per_atom": -0.981, "structure_is_from": "the Materials Project"}, {"formula": "HfTe5", "space_group": "Cmcm", "share_of_atoms": 0.125, "formation_energy_eV_per_atom": -0.503, "structure_is_from": "the Materials Project"}], "energy_above_that_mixture_meV_per_atom": 93}, "structure": {"cell": {"a": 6.323}, "sites": [["Ag", "3c", 0, 0.5, 0.5], ["Hf", "1b", 0.5, 0.5, 0.5], ["Te", "4e", 0.2449, 0.2449, 0.2449]], "relaxed_in": "r²SCAN+rVV10", "before_relaxation": {"source": "a calculated one from the Alexandria database", "space_group": "P-43m", "cell": {"a": 6.514}, "sites": [["Ag", "3c", 0, 0.5, 0.5], ["Hf", "1b", 0.5, 0.5, 0.5], ["Te", "4e", 0.2534, 0.2534, 0.2534]]}}, "notes_on_the_results": {"notes": ["Through its 4 Te, Ag shares edges with 2 Hf, and corners with 8 Ag (Ag–Te–Ag 108°). Through its 4 Te, Hf shares edges with 6 Ag.", "The relaxed crystal is itself among the listed phases, one from Alexandria.", "No lower state came from starting with parallel or opposed spins."], "on_the_method": {"known_error": "On compounds with a large volume per atom in our tests, it missed measured formation enthalpies by 0.06 eV per atom and volumes by 1.7% on average. Its competing phases and elements may have used any of our builds. Put on one zero, their energies agreed within 0.13 meV per atom in nine of ten, but about one magnetic run in fifty ended in another state."}}, "run_times": {"relaxation_and_ground_state": ["The learned potential PET-MAD, first guess at the structure, which DFT may not use (8 atoms): 13 s on 4 vCPUs (AMD EPYC).", "r²SCAN+rVV10 single point, 7 runs (8 atoms): from 10 s (128 k-points, light settings) to 22 s (128 k-points, spin-polarised, light settings) on 4 vCPUs (AMD EPYC), summing to 1.8 min.", "r²SCAN+rVV10 single point, 2 runs (16 atoms, spin-polarised, light settings): 16 s (4×4×4 k-mesh) and 16 s (64 k-points) on 16 vCPUs (AMD EPYC).", "r²SCAN+rVV10 relaxation (8 atoms, 128 k-points, 5 steps): 19 s on 4 vCPUs (AMD EPYC).", "r²SCAN+rVV10 single point with band energies (8 atoms, 256 k-points, bands at 44 k-points): 23 s on 4 vCPUs (AMD EPYC).", "r²SCAN+rVV10 single point with density of states (8 atoms, 5×5×5 k-mesh, 10×10×10 k-mesh for the density of states): 22 s on 4 vCPUs (AMD EPYC).", "r²SCAN+rVV10+SOC single point with density of states (8 atoms, 5×5×5 k-mesh, 10×10×10 k-mesh for the density of states): 22 s on 16 vCPUs (AMD EPYC).", "Together these used 27 vCPU-minutes."]}}